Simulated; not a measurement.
{"formula": "Fe3Au4", "space_group": "I4/mmm", "property": "relaxed structure and formation energy", "method": {"name": "r²SCAN", "program": "our DFT code", "known_error": "On magnetic metals in our tests, it missed measured formation enthalpies by 0.08 eV per atom and volumes by 2% on average. Its competing phases and elements may have used any of our builds. Put on one zero, their energies agreed within 0.13 meV per atom in nine of ten, but about one magnetic run in fifty ended in another state."}, "notes": ["A learned potential took the relaxation's first steps, and DFT finished it. No distortion of lower symmetry was looked for, except any that an order of spins or orbitals brings, so the crystal may be unstable against one.", "The values with spin–orbit coupling rest on a further run, with no atom moved and the spins started along c. All the others leave it out. In our tests on six compounds, our DFT code and VASP differed by 0.01 eV per atom on average in the coupling's effect on the formation energy.", "The hull is built from a list of measured and predicted phases of these elements, in the same method. Most of those were relaxed by a learned potential and then loosely by DFT, which in a few left the potential's cell as it was.", "In our tests the cohesive energies of 22 transition metals missed by 0.4 eV per atom on average, and a compound carries its elements' errors in proportion.", "The states at the Fermi level are averaged over about 0.1 eV.", "A label such as Fe1 counts that element's sites, in the structure's order.", "The formation energy is relative to ferromagnetic bcc Fe and fcc Au.", "Our list of phases has no other structure of this formula, so none was compared.", "r²SCAN puts the magnetic metals Cr, Fe and Co too low in energy beside many of their compounds, so one that has been made can seem unstable, most of all where that element is among its competing phases. In our tests, the formation energies of CoSb, Co₂P, Zr₂Co, HfCo₂, FeGe, FeSi and Cr₃Si lay about 0.1 to 0.2 eV per atom above measured ones, but those of Pt's alloys with Cr or Fe (CrPt₃, FePt, FePt₃ and Fe₃Pt) lay about as far below.", "r²SCAN can give a metal moments that are too large, or that the real one lacks, and can choose the wrong order."], "structure": {"cell": {"a": 2.932, "c": 25.056}, "sites": [["Fe", "2a", 0, 0, 0], ["Fe", "4e", 0, 0, 0.2767], ["Au", "4e", 0, 0, 0.1546], ["Au", "4e", 0, 0, 0.4298]], "relaxed_in": "r²SCAN", "before_relaxation": {"source": "a calculated one from the Alexandria database", "space_group": "I4/mmm", "cell": {"a": 2.972, "c": 24.838}, "sites": [["Fe", "2a", 0, 0, 0], ["Fe", "4e", 0, 0, 0.2754], ["Au", "4e", 0, 0, 0.1547], ["Au", "4e", 0, 0, 0.4299]]}}, "values": {"formation_energy_eV_per_atom": 0.059, "energy_above_hull_meV_per_atom": 59, "cohesive_energy_eV_per_atom": 3.9, "band_gap_eV": 0.0, "states_at_fermi_level_per_eV_per_atom": 0.62, "unenhanced_sommerfeld_coefficient_mJ_per_K2_per_mol_of_atoms": 1.47, "density_g_per_cm3": 14.73, "volume_Å3_per_atom": 15.38, "magnetic_order": "ferromagnetic", "kind_of_order_is_decided_in_this_method": true, "net_moment_μB_per_formula_unit": 9.15, "formation_energy_with_spin_orbit_eV_per_atom": 0.047, "band_gap_with_spin_orbit_eV": 0.0, "states_at_fermi_level_with_spin_orbit_per_eV_per_atom": 0.64, "dimensions_of_bonding": 3, "is_polar": false, "nearest_neighbours_Å": {"Fe–Fe": 2.47, "Fe–Au": 2.7}, "neighbours": {"Fe1": "8 Au at 2.72 Å and 4 Fe at 2.93 Å [cuboctahedron]", "Fe2": "8 Fe (4 at 2.47 and 4 at 2.93 Å) and 4 Au at 2.70 Å", "Au1": "4 Fe at 2.70 Å and 8 Au (4 at 2.93 and 4 at 2.96 Å)", "Au2": "4 Fe at 2.72 Å and 8 Au (4 at 2.93 and 4 at 2.96 Å) [cuboctahedron]"}, "lowest_mixture_of_other_formulas": [{"formula": "Au", "share_of_atoms": 0.571}, {"formula": "Fe", "share_of_atoms": 0.429}], "energy_above_that_mixture_meV_per_atom": 59}, "run_times": {"relaxation_and_ground_state": ["The learned potential PET-OMat, first guess at the structure, which DFT may not use (7 atoms): 8 s on 4 vCPUs (AMD EPYC).", "Our DFT code, r²SCAN single point, 9 runs (7 atoms): from 10 s (81 k-points, spin-polarised) to 34 s (784 k-points, spin-polarised) on 4 vCPUs (Intel Xeon), summing to 2.9 min.", "Our DFT code, r²SCAN single point, 3 runs (14 atoms, spin-polarised): from 10 s (200 k-points, light settings) to 45 s (432 k-points) on 16 vCPUs, summing to 75 s.", "Our DFT code, r²SCAN relaxation, 4 runs (spin-polarised): from 12 s (7 atoms, 324 k-points, 6 steps) to 76 s (14 atoms, 243 k-points, 12 steps) on 16 vCPUs, summing to 2.0 min.", "Our DFT code, r²SCAN single point, 3 runs (spin-polarised, light settings): from 64 s (14 atoms, 200 k-points) to 4.6 min (7 atoms, 400 k-points) on 4 vCPUs (Intel Xeon), summing to 7.1 min.", "Our DFT code, r²SCAN single point, 3 runs (spin-polarised, light settings): from 10 s (14 atoms, 196 k-points) to 40 s (28 atoms, 144 k-points) on 16 vCPUs, summing to 82 s.", "Our DFT code, r²SCAN single point with band energies (7 atoms, 784 k-points, bands at 198 k-points, spin-polarised): 9 s on 16 vCPUs (AMD EPYC).", "Our DFT code, r²SCAN single point with density of states (7 atoms, 200 k-points, 1,600-point k-mesh for the density of states, spin-polarised): 7 s on 16 vCPUs (Intel Xeon).", "Our DFT code, r²SCAN+SOC single point with density of states (7 atoms, 200 k-points, 1,600-point k-mesh for the density of states): 30 s on 16 vCPUs (Intel Xeon).", "Together these used 2.1 vCPU-hours."]}}